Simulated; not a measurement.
{"formula": "Zn4P6ON12", "space_group": "I-43m", "property": "point defect", "of": {"defect": "S on N's site"}, "method": {"name": "HSE06 supercell at one k-point, with the atoms held where r²SCAN left them after a search in PBEsol, and corrected for its size", "program": "VASP 6.6.1, with our DFT code for the band gap and the permittivities, and pydefect 0.10.1 for the correction", "known_error": "Twenty donors' levels were 0.13 eV from measured ones on average, but the eight deeper than 0.1 eV were 0.3 off and the worst 1.2."}, "notes": ["Charges from +1 to −1 were calculated, in a supercell of 92 atoms whose images lie 11.3 Å apart. There, at one mean-value k-point, away from Γ, VASP relaxed eleven defect structures with PBEsol, and then, with r²SCAN, the best at each charge that the defect held. A relaxation stops, often at its first step in the second functional, once it is predicted to gain under 4 meV more in the first or 8 meV in the second, and that gain is counted. One that runs out of steps may have up to 50 meV left. The size correction (after Kumagai and Oba) uses a static permittivity of 8.6.", "Only the nearest neighbours are listed, so longer bonds may be left out.", "The remaining notes are on the crystal's structure and ground state.", "The gap in r²SCAN is typically 20 to 30% too narrow, by our tests."], "caution": "Some of these results are doubtful; see the notes after them.", "structure": {"cell": {"a": 8.023}, "sites": [["Zn", "8c", 0.1483, 0.1483, 0.1483], ["P", "12d", 0.25, 0.5, 0], ["O", "2a", 0, 0, 0], ["N", "24g", 0.1374, 0.1374, 0.4015]], "relaxed_in": "r²SCAN", "starting_structure": "a calculated one from the Materials Project"}, "values": {"host_band_gap_eV": 4.64, "stable_charges": [1, 0, -1], "transition_levels": [{"charges": "+1/0", "above_valence_band_eV": 3.92, "below_conduction_band_eV": 0.71}, {"charges": "0/-1", "above_valence_band_eV": 3.92, "below_conduction_band_eV": 0.71}]}, "ground_state": {"method": "r²SCAN", "program": "our DFT code", "energy_above_hull_meV_per_atom": 0, "magnetic_order": "none"}, "notes_on_the_results": {"notes": ["VASP then ran HSE06 on three of the defect's structures and on the perfect cell, with the atoms held. Those are the states that were stable in r²SCAN or might become so, and the hybrid hasn't tested any other charge. The valence-band top is the perfect cell's highest level, moved by r²SCAN's step from its k-point to the true top, and the gap of 4.6 eV is HSE06's by our DFT code.", "As the Fermi level rises through the gap, the defect's charge goes from +1 to 0, then −1. (+1/0) lies 3.92 eV above the valence-band top and 0.71 eV below the conduction-band bottom. (0/−1) lies 3.92 eV above the valence-band top and 0.71 eV below the conduction-band bottom.", "Counting from the valence-band top, the study from r²SCAN's energies, in the same gap, has (+1/−1) at 3.80 eV.", "At a charge of +1, it has 2 P at 2.03 Å and 1 Zn at 2.34 Å, where N had 2 P at 1.63 Å and 1 Zn at 2.03 Å, and lies 0.3 Å off the site. At a charge of 0, with one unpaired electron and 59% of the atoms' spin on one Zn and one O, it has 2 P at 2.03 Å and 1 Zn at 2.54 Å, where N had 2 P at 1.63 Å and 1 Zn at 2.03 Å, and lies 0.4 Å off the site, and one Zn atom has moved 0.8 Å away from the defect's site. At a charge of −1, it has 2 P at 2.03 Å, where N had 2 P at 1.63 Å and 1 Zn at 2.03 Å (of which 1 Zn is now 2.76 Å away), and lies 0.4 Å off the site, and one O atom has moved 1.2 Å away from the defect's site.", "The charge 0 is stable by only 0.01 eV, which is within this method's error, so it may not be stable at all. HSE06 often makes so wide a gap too narrow, by a few tenths of an eV or, in the widest, by over 2 eV, so levels may lie further from one edge or both than is given, and one just inside the true gap may be missed."]}, "run_times": {"this_property": ["Our DFT code, r²SCAN single point (23 atoms, 32 k-points): 6 s on 4 vCPUs (Intel Xeon 6975P-C).", "Our DFT code, HSE06 single point with band energies (23 atoms, 3×3×3 k-mesh, bands at 4 k-points): 37 s on 16 vCPUs (AMD EPYC).", "Our DFT code, r²SCAN single point with band energies (23 atoms, 5×5×5 k-mesh, bands at 4 k-points): 12 s on 4 vCPUs (Intel Xeon 6975P-C).", "Our DFT code, r²SCAN DFPT Γ-point phonons, permittivity and Born charges with their ground state (23 atoms, 32 k-points, further k-points of its own for the field's response): 49 s on 16 vCPUs (AMD EPYC).", "pydefect, finite-size charge corrections, 12 runs: 2 to 3 s each on 4 vCPUs, summing to 26 s.", "Its runs, timed or not, include those on the perfect crystal, and the semilocal search for the defect's structures."]}}